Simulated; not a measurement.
{"formula": "CeAl3", "space_group": "P6_3/mmc", "property": "Bader charges", "method": {"name": "r²SCAN, with Bader's analysis of the density", "program": "our DFT code", "known_error": "In our tests on over 100 crystals, our DFT code's and VASP's mean charges of an element differed by 0.01 e in the median, and by about 0.3 e at most, in perchlorates, where our DFT code's match a calculation with all the electrons."}, "notes": ["A Bader charge is not an oxidation state: in a salt it's usually smaller, and in an alloy it also counts how the atoms share the space.", "Our own script averages the atoms' charges, and gives any maximum of the density on a bond between two like atoms of a non-metal or metalloid to those atoms.", "Electrons between the atoms, as in an electride, count as an atom's unless the density has a maximum there.", "The remaining notes are on the crystal's structure and ground state.", "r²SCAN leaves the 4f electron of trivalent Ce at the Fermi level, which can make an insulator a metal. A partly filled 4f shell has several states in r²SCAN, and a calculation can end in one that is up to 0.1 eV per atom above the lowest.", "r²SCAN can give a metal moments that are too large, or that the real one lacks, and can choose the wrong order."], "caution": "The crystal's structure or ground state is in some doubt; see the notes after the results.", "structure": {"cell": {"a": 6.541, "c": 4.581}, "sites": [["Ce", "2c", "1/3", "2/3", 0.25], ["Al", "6h", 0.8598, 0.7196, 0.25]], "relaxed_in": "r²SCAN", "starting_structure": "a calculated one from the Materials Project"}, "values": {"mean_charges_e": {"Ce": 1.17, "Al": -0.39}, "mean_basin_volumes_Å3": {"Ce": 22.8, "Al": 20.7}}, "ground_state": {"method": "r²SCAN", "program": "our DFT code", "energy_above_hull_meV_per_atom": 0, "magnetic_order": "antiferromagnetic", "kind_of_order_is_decided_in_this_method": false}, "notes_on_the_results": {"notes": ["The remaining notes are on the crystal's structure and ground state.", "Learned potentials relaxed some other structures of this formula and put them higher, and DFT didn't calculate them, so one may still be lower.", "The magnetic order is undecided, since the lowest states are too close to rank with confidence.", "A distortion to a lower symmetry strains the crystal by up to 0.4% and shifts atoms by up to 0.02 Å, which is averaged out in the structure that is given."]}, "run_times": {"this_property": ["Our DFT code, r²SCAN single point with Bader charges (16 atoms, 288 k-points, spin-polarised): 1.9 min on 16 vCPUs (AMD EPYC)."]}}